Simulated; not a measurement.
{"material": "amorphous W₇₂B₂₈", "family": "amorphous metals", "design": {"base": "W", "second": "B", "second_percent": 28, "third": null, "third_percent": 0, "fourth": null, "fourth_percent": 0}, "nominal_atomic_percent": {"B": 28.0, "W": 72.0}, "method": "One cell of this glass, which learned potentials quenched from the melt and DFT then relaxed. One cell's values scatter about the glass's. So fast a quench leaves more disorder than a real glass has, and the composition may really crystallise or unmix. VASP then calculated the cells in r²SCAN at one k-point, without spin. A cell counts as relaxed if no force is over 0.15 eV/Å. For the moduli, our DFT code relaxed the atoms of this cell further, to a tolerance of 0.01 eV/Å, in r²SCAN at one k-point, at VASP's volume and with spin treated as in VASP. No atom moved by more than 0.05 Å. Our DFT code then relaxed the atoms again under each of six strains, at ±1%. A cell gives no moduli if an atom then moves by over 0.15 Å. One k-point is coarse for a metal, so a finer mesh could move the moduli either way. The moduli are Voigt's averages, an upper bound. Neighbours are counted within the mean of their solid-angle shells (but within 0.4 Å of the sum of their covalent radii for a pair of B or P with B, Si, P or Ge), and their means are over the atoms. The mean bond length averages each kind of bond's median. The formation energy is from the elements' crystals and molecules, whose runs had their own cutoff and k-meshes, with no correction.", "check_against_measurements": {"summary": "Against measurements on amorphous metals, this method's mean error, and its root-mean-square error in a change, were: density 3% high and 9% (31 cases); Young's modulus 9% low and 17% (58 cases, and 2 with no value). Over amorphous materials of all sorts, they were 1% high and 2% for 50 bond lengths, and 1% high and 13% for 53 coordination numbers. No formation energy or thermal conductivity was compared. Magnetisations were compared almost only for alloys rich in Fe, Co and Ni. The spins start parallel, so a dilute alloy can keep a moment here and really be no ferromagnet, as Co₄₅Y₅₅ did, with 0.12 T. Moduli for which DFT relaxed the atoms under strain, as here, weren't compared with measurements. In those that were, a learned potential proposed how the atoms shift, which relaxes them less fully, and so gives stiffer values. So this record's method is probably further below measured moduli, on average, than that comparison shows.", "properties": {"density": {"bar": "missed, with an error in a change of 9%, against a bar of 5.5% and 80% for predicting no change", "least_change_taken_as_resolved": "10%"}, "Young's modulus": {"bar": "unchecked", "least_change_taken_as_resolved": "22%"}}}, "atoms_in_the_cell": {"B": 28, "W": 72}, "density_g_per_cm3": 16.783, "youngs_modulus_gpa": 257.239, "mean_coordination": 11.86, "mean_bond_length_angstrom": 2.671, "formation_energy_ev_per_atom": 0.13, "bulk_modulus_gpa": 294.23, "shear_modulus_gpa": 94.972, "failures": [], "structure_from_the_learned_potential": {"cubic_cell_side_angstrom": 11.038, "positions_angstrom": {"B": [[10.2, 2.216, 0.23], [5.716, 10.754, 9.736], [5.266, 10.236, 2.425], [9.284, 8.889, 8.05], [0.554, 4.228, 6.434], [8.512, 9.784, 1.975], [6.148, 2.209, 0.988], [9.106, 1.259, 3.827], [2.646, 10.065, 0.239], [10.253, 9.462, 2.131], [10.076, 10.052, 9.214], [1.344, 7.158, 9.396], [0.682, 2.581, 9.552], [0.355, 5.382, 2.141], [0.592, 3.827, 2.948], [1.733, 9.026, 4.121], [2.87, 0.288, 9.935], [8.075, 5.416, 9.147], [4.521, 7.228, 9.872], [8.91, 5.849, 10.978], [3.361, 4.418, 8.19], [0.229, 7.808, 4.533], [7.454, 1.943, 3.842], [1.266, 0.709, 3.964], [7.437, 7.683, 5.42], [2.234, 4.952, 6.861], [0.96, 8.801, 5.728], [4.256, 3.634, 3.583]], "W": [[7.192, 4.142, 10.962], [6.609, 8.375, 2.011], [5.071, 6.202, 0.959], [4.11, 0.689, 0.816], [3.177, 6.799, 7.924], [9.184, 8.039, 0.707], [0.125, 2.387, 4.992], [5.773, 2.061, 9.908], [8.96, 3.576, 4.007], [9.759, 10.921, 0.348], [0.615, 7.654, 2.401], [6.141, 3.194, 5.155], [9.66, 7.924, 6.113], [1.1, 3.647, 0.553], [4.327, 4.808, 6.082], [9.47, 5.05, 7.043], [2.9, 9.191, 9.196], [8.727, 1.511, 9.534], [1.322, 1.053, 0.235], [7.476, 3.504, 7.916], [2.124, 2.68, 7.215], [5.012, 5.829, 3.636], [8.307, 1.685, 5.991], [3.795, 0.318, 7.917], [2.109, 4.322, 4.701], [3.085, 2.631, 9.714], [4.329, 3.551, 1.008], [5.4, 7.185, 6.344], [6.776, 0.531, 7.965], [4.917, 2.696, 7.514], [10.238, 10.448, 4.403], [5.443, 0.242, 5.733], [5.359, 1.526, 3.007], [6.603, 3.876, 2.609], [5.424, 8.925, 8.374], [8.262, 1.854, 1.685], [9.757, 4.004, 9.847], [3.54, 2.007, 5.138], [2.474, 2.319, 2.665], [9.902, 6.985, 9.11], [0.522, 9.098, 10.728], [5.433, 5.095, 9.081], [9.622, 4.2, 1.542], [6.846, 10.961, 0.734], [7.499, 5.547, 5.159], [6.994, 7.071, 10.367], [10.46, 2.52, 7.588], [3.657, 8.354, 2.644], [7.382, 10.76, 3.651], [7.566, 9.675, 6.204], [3.008, 5.377, 10.335], [8.922, 8.134, 3.589], [3.268, 9.186, 6.198], [0.636, 8.863, 7.933], [1.368, 10.316, 2.205], [0.729, 6.504, 6.521], [2.677, 7.697, 0.386], [2.662, 7.004, 4.759], [2.571, 5.439, 2.259], [10.83, 1.684, 2.412], [3.424, 10.744, 3.856], [9.78, 10.836, 7.105], [7.859, 9.593, 9.51], [1.006, 4.755, 8.735], [0.293, 6.197, 0.142], [10.599, 5.646, 4.203], [0.9, 0.46, 8.783], [7.617, 7.15, 7.696], [7.913, 6.081, 2.093], [5.585, 8.786, 4.383], [4.963, 9.109, 0.139], [1.424, 0.106, 6.123]]}}, "structure_relaxed_by_dft": {"cubic_cell_side_angstrom": 11.024, "positions_angstrom": {"B": [[10.142, 2.222, 0.286], [5.622, 10.746, 9.727], [5.267, 10.212, 2.425], [9.232, 8.892, 8.036], [0.558, 4.277, 6.389], [8.511, 9.78, 1.974], [6.123, 2.163, 1.033], [9.112, 1.211, 3.768], [2.618, 10.051, 0.256], [10.291, 9.453, 1.985], [10.023, 10.041, 9.168], [1.311, 7.153, 9.39], [0.692, 2.601, 9.446], [0.323, 5.362, 2.158], [0.59, 3.798, 2.942], [1.633, 9.169, 4.225], [2.898, 0.329, 9.942], [8.016, 5.414, 9.166], [4.493, 7.189, 9.858], [8.889, 5.832, 10.986], [3.355, 4.426, 8.213], [0.25, 7.84, 4.549], [7.468, 1.915, 3.832], [1.379, 0.725, 3.955], [7.403, 7.705, 5.385], [2.238, 4.918, 6.87], [0.617, 9.064, 5.768], [4.327, 3.598, 3.683]], "W": [[7.139, 4.151, 10.969], [6.598, 8.357, 2.042], [5.072, 6.173, 0.944], [4.06, 0.688, 0.875], [3.161, 6.81, 7.94], [9.181, 8.011, 0.705], [0.176, 2.361, 4.962], [5.79, 2.104, 9.933], [8.975, 3.515, 4.075], [9.687, 10.92, 0.277], [0.596, 7.642, 2.409], [6.23, 3.091, 5.31], [9.65, 7.906, 6.09], [1.075, 3.651, 0.533], [4.317, 4.782, 6.09], [9.569, 5.145, 7.096], [2.912, 9.216, 9.233], [8.736, 1.579, 9.422], [1.282, 1.061, 0.231], [7.519, 3.621, 7.698], [2.055, 2.666, 7.235], [4.999, 5.75, 3.629], [8.327, 1.396, 5.896], [3.767, 0.323, 7.904], [2.155, 4.323, 4.696], [3.061, 2.631, 9.732], [4.314, 3.496, 1.076], [5.345, 7.123, 6.364], [6.729, 0.572, 7.984], [4.851, 2.701, 7.584], [10.311, 10.372, 4.214], [5.391, 0.21, 5.779], [5.346, 1.492, 3.082], [6.602, 3.854, 2.655], [5.413, 8.921, 8.29], [8.227, 1.852, 1.699], [9.725, 4.037, 9.836], [3.507, 2.022, 5.17], [2.473, 2.267, 2.656], [9.881, 7.004, 9.125], [0.489, 9.142, 10.747], [5.466, 5.198, 8.989], [9.606, 4.18, 1.563], [6.838, 10.912, 0.736], [7.64, 5.617, 5.047], [6.996, 7.122, 10.359], [10.346, 2.54, 7.533], [3.748, 8.313, 2.539], [7.358, 10.713, 3.667], [7.521, 9.62, 6.313], [3.028, 5.307, 10.39], [8.936, 8.097, 3.551], [3.165, 9.079, 6.245], [0.643, 8.853, 7.971], [1.413, 10.27, 2.174], [0.844, 6.574, 6.474], [2.659, 7.685, 0.36], [2.697, 7.077, 4.592], [2.51, 5.464, 2.241], [10.85, 1.674, 2.422], [3.458, 10.684, 3.849], [9.981, 10.69, 6.91], [7.775, 9.589, 9.484], [1.012, 4.771, 8.73], [0.276, 6.181, 0.149], [10.612, 5.657, 4.23], [0.919, 0.493, 8.777], [7.588, 7.054, 7.647], [7.908, 6.047, 2.107], [5.552, 8.795, 4.445], [5.032, 9.021, 0.1], [1.489, 0.108, 6.098]]}}, "run_times": ["tight r²SCAN relaxation in our DFT code, 6 runs (100 atoms): 17 to 32 s each on 16 vCPUs (AMD EPYC, Intel Xeon).", "r²SCAN relaxations in our DFT code at a strain of each sign, 27 runs (100 atoms): 36 to 183 s each on 16 vCPUs (AMD EPYC, Intel Xeon)."]}